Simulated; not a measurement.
{"formula": "La2NiTiO6", "space_group": "P2_1/c", "property": "Bader charges", "method": {"name": "r²SCAN+U (U = 2.4 eV on Ni and 1.4 eV on Ti), with Bader's analysis of the density", "program": "our DFT code", "known_error": "In our tests on over 100 crystals, our DFT code's and VASP's mean charges of an element differed by 0.01 e in the median, and by about 0.3 e at most, in perchlorates, where our DFT code's match a calculation with all the electrons."}, "notes": ["A Bader charge is not an oxidation state: in a salt it's usually smaller, and in an alloy it also counts how the atoms share the space.", "Our own script averages the atoms' charges, and gives any maximum of the density on a bond between two like atoms of a non-metal or metalloid to those atoms.", "The remaining notes are on the crystal's structure and ground state.", "In our tests on oxides of divalent Mn or Ni, the gap in r²SCAN with a U was mostly too narrow, by up to 1.8 eV.", "r²SCAN+U can choose the wrong magnetic order, or give one to a crystal that really has none."], "values": {"mean_charges_e": {"La": 2.16, "Ni": 1.33, "Ti": 2.34, "O": -1.33}, "mean_basin_volumes_Å3": {"La": 17.4, "Ni": 8.5, "Ti": 6.6, "O": 12.0}}, "structure": {"cell": {"a": 5.552, "b": 5.587, "c": 9.622, "beta": 125.28}, "sites": [["La", "4e", 0.2422, 0.0351, 0.7492], ["Ni", "2a", 0, 0, 0], ["Ti", "2d", 0.5, 0, 0.5], ["O", "4e", 0.181, 0.2068, 0.4596], ["O", "4e", 0.2521, 0.72, 0.4578], ["O", "4e", 0.3349, 0.0174, 0.2571]], "relaxed_in": "r²SCAN+U (U = 2.4 eV on Ni and 1.4 eV on Ti)", "starting_structure": "a calculated one from the Open Quantum Materials Database"}, "ground_state": {"method": "r²SCAN+U", "program": "our DFT code", "energy_above_hull_meV_per_atom": 0, "magnetic_order": "antiferromagnetic"}, "run_times": {"this_property": ["Our DFT code, r²SCAN+U single point with Bader charges (40 atoms, 80 k-points, spin-polarised): 75 s on 16 vCPUs (Intel Xeon)."]}}